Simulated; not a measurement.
{"formula": "Tl2HgSnBr4", "space_group": "C2/m", "property": "Bader charges", "method": {"name": "r²SCAN+rVV10, with Bader's analysis of the density", "program": "our DFT code", "known_error": "In our tests on over 100 crystals, our DFT code's and VASP's mean charges of an element differed by 0.01 e in the median, and by about 0.3 e at most, in perchlorates, where our DFT code's match a calculation with all the electrons."}, "notes": ["A Bader charge is not an oxidation state: in a salt it's usually smaller, and in an alloy it also counts how the atoms share the space.", "Our own script averages the atoms' charges, and gives any maximum of the density on a bond between two like atoms of a non-metal or metalloid to those atoms.", "The values leave out spin–orbit coupling.", "The remaining notes are on the crystal's structure and ground state.", "Without spin–orbit coupling, the gap in r²SCAN+rVV10 of a halide of Tl or Pb is typically about 10% too narrow.", "With spin–orbit coupling a gap in r²SCAN+rVV10 is usually too narrow, so it needn't be nearer the real one than the gap without."], "values": {"mean_charges_e": {"Tl": 0.66, "Hg": 0.02, "Sn": 1.19, "Br": -0.63}, "mean_basin_volumes_Å3": {"Tl": 29.1, "Hg": 34.6, "Sn": 23.3, "Br": 35.3}}, "structure": {"cell": {"a": 13.155, "b": 4.492, "c": 9.346, "beta": 111.35}, "sites": [["Tl", "4i", 0.3128, 0, 0.8002], ["Hg", "2a", 0, 0, 0], ["Sn", "2d", 0, 0.5, 0.5], ["Br", "4i", 0.1266, 0, 0.4334], ["Br", "4i", 0.3525, 0, 0.176]], "relaxed_in": "r²SCAN+rVV10", "starting_structure": "a calculated one from the Alexandria database"}, "ground_state": {"method": "r²SCAN+rVV10", "program": "our DFT code", "energy_above_hull_meV_per_atom": 43, "magnetic_order": "none"}, "run_times": {"this_property": ["Our DFT code, r²SCAN+rVV10 single point with Bader charges (8 atoms, 144 k-points): 20 s on 4 vCPUs (Intel Xeon)."]}}